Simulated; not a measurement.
{"reaction": "Cd(OEt)2 → Cd(OH)(OEt) + C2H4", "what": "Loss of an alkene from OEt in diethoxocadmium, in the gas", "ligands": {"OEt": "ethoxo", "OH": "hydroxo"}, "about": "Each species is calculated as one uncharged molecule in vacuum, in its lowest form found, whatever its form in a real solid, liquid or vapour. Molecules are chosen to fill series, and some have never been made.", "series": ["Loss of an alkene from OEt in M(OEt)2, in the gas", "Loss of an alkene from X in CdX2, in the gas"], "method": {"program": "The DFT code, in Gaussian basis sets, with all electrons and scalar relativity (X2C).", "structures": "Shapes, conformers and spins were searched with the learned potential OrbMol-v2. The lowest few of each spin were then relaxed in PBE0-D3(BJ), which also gave the harmonic vibrations. That used x2c-TZVPPall on C and H, and the energies' basis on other atoms.", "energies": "Single points on those structures, each with a search for lower electronic states, in x2c-TZVPPall (quadruple zeta from K on) with added diffuse functions, and with no counterpoise correction. Open shells are unrestricted, and so is a singlet where that lowers it. Each species has the spin that is lowest in ωB97M-V, which is the main method. ωB97M(2) is a double hybrid.", "CCSD(T)": "On restricted Hartree–Fock orbitals, in x2c-TZVPPall, plus MP2's change on going to x2c-QZVPPall with added diffuse functions. Hf to Hg instead have cc-pwCVTZ-PP and cc-pwCVQZ-PP, with core potentials. The valence is correlated, with any shells just under it, and the rest is frozen. It isn't extrapolated to a complete basis.", "thermal_terms": "An ideal gas at 1 bar, of rigid rotors with PBE0-D3(BJ)'s unscaled harmonic vibrations. The entropy of modes under about 100 cm⁻¹ is damped by Grimme's formula. Only one conformer counts, so entropies and free energies of floppy molecules are rough. All the methods share these terms, and the spin–orbit shift.", "charges_and_bond_orders": "Intrinsic charges and spin populations come from the DFT code's own form of intrinsic atomic orbitals, and bond orders are Wiberg–Mayer indices in similar orbitals.", "spin_orbit_coupling": "Its shift is that of self-consistent two-component PBE0, in a triple-zeta basis with spin–orbit core potentials on heavy atoms. A light degenerate radical has its first-order lowering instead, and a free F, Cl or Br atom has its hydride's shift plus that lowering (an atom's from the DFT code's built-in PBE atom)."}, "check_against_measurements": "This kind of step is unchecked, as the check had no such case. On 16 measured enthalpies of reductive elimination (of H2, CH4, SiH4 or a halogen, mostly from groups 13 and 14), ωB97M-V is off by a mean of 11 kJ/mol (3.7%), and passes the marks that were set beforehand.", "check_of_the_search": "Of 139 random reactions that were searched again, with 2.5 times the effort and other random starts, 0 of 263 species and 2 of 32 saddles came out over 4 kJ/mol lower. The largest fall in a barrier was 41 kJ/mol (13%). The reaction enthalpies moved by a mean of 0.1 kJ/mol (0.04%). That leaves out 1 whose repeat hadn't ended.", "products_less_reactants": {"enthalpy_at_298_K_kJ_per_mol": {"ωB97M-V": 50.8, "PBE0-D3(BJ)": 65.0, "r²SCAN-D4": 60.3, "ωB97M(2)": 52.2, "CCSD(T)": 47.8}, "agreement": "The 5 values agree on its sign. They span 17 kJ/mol, or 34% of ωB97M-V's.", "its_parts_kJ_per_mol": {"ωB97M-V electronic energy": 61.9, "spin–orbit shift": 0.0, "PBE0-D3(BJ) zero-point energy": -14.8, "heating to 298 K": 3.6}, "PBE0-D3(BJ)_entropy_at_298_K_J_per_mol_K": 168, "ωB97M-V_Gibbs_energy_at_1_bar_kJ_per_mol": {"298 K": 1, "500 K": -35, "700 K": -71}, "D3(BJ)_dispersion's_part_of_PBE0's_value_kJ_per_mol": 8.4}, "barrier": {"path": "One step, in the reactant's spin, in which a hydrogen moves from the alkyl group's second carbon to the ligand's donor atom, whose bond to that group breaks. No other mechanism was searched, and one may be faster.", "search": "It's the lowest found in 40 tries with the learned potential OrbMol-v2, refined in PBE0-D3(BJ). It was followed downhill to both sides in PBE0-D3(BJ) too.", "check_against_measurements": "This kind of step is unchecked, as the check had no such case. A check on 9 measured activation energies (of β-hydride elimination from alkyls of B, Al and Ga, and of the decay of SiH4, Si2H6 and GeH4) missed its marks, as only 5 gave a saddle in PBE0. With ωB97M-V added for such saddles, 9 of the same cases give one, and ωB97M-V is off by a mean of 10 kJ/mol (6.3%), and most on Si2H6, whose saddle lies under its products. Its changes between like molecules are 83% off, and too few are clear for a verdict.", "from_the_separate_reactants_to_the_saddle_without_tunnelling": {"enthalpy_at_298_K_kJ_per_mol": {"ωB97M-V": 243.9, "PBE0-D3(BJ)": 229.7, "r²SCAN-D4": 219.8, "ωB97M(2)": 244.1, "CCSD(T)": 242.5}, "agreement": "The 5 values agree on its sign. They span 24 kJ/mol, or 10% of ωB97M-V's.", "its_parts_kJ_per_mol": {"ωB97M-V electronic energy": 262.4, "spin–orbit shift": 0.1, "PBE0-D3(BJ) zero-point energy": -19.3, "heating to 298 K": 0.8}, "PBE0-D3(BJ)_entropy_at_298_K_J_per_mol_K": 12, "ωB97M-V_Gibbs_energy_at_1_bar_kJ_per_mol": {"298 K": 240, "500 K": 238, "700 K": 236}, "D3(BJ)_dispersion's_part_of_PBE0's_value_kJ_per_mol": 1.8}, "saddle_in_PBE0-D3(BJ)": {"imaginary_wavenumber_cm⁻¹": 1168, "breaking": [{"bond": "C–H", "length_Å": 1.636, "order": 0.32}, {"bond": "O–C", "length_Å": 1.583, "order": 0.71}], "forming": [{"bond": "O–H", "length_Å": 1.1, "order": 0.52}], "moving_hydrogen's_intrinsic_charge_e": 0.33, "centre's_intrinsic_charge_e": 1.26, "atoms_Å": "Cd 0.000 0.000 0.000; C 3.611 -2.249 -0.569; C 3.200 -0.904 -0.254; O 1.639 -1.162 -0.300; H 4.013 -2.865 0.227; H 1.977 -2.182 -0.535; H 3.995 -2.451 -1.561; H 3.379 -0.133 -1.002; H 3.395 -0.540 0.754; C -2.560 0.852 -1.767; C -2.728 1.122 -0.285; O -1.524 1.189 0.423; H -2.110 -0.136 -1.934; H -3.520 0.859 -2.288; H -1.915 1.606 -2.226; H -3.393 0.360 0.147; H -3.234 2.089 -0.157"}}, "rates": {"method": "Transition-state theory for this one path, with no tunnelling or recrossing. It's capped where the step or its reverse would outrun the collisions of hard spheres 5 Å across. It's the forward rate alone, in the high-pressure limit, so a small molecule at a reactor's pressure can be far slower, and a surface far faster. The rates aren't checked against measurements, and an error of 10 kJ/mol changes one 8-fold at 300 °C. The methods share their entropies, whose error can be tenfold too, and isn't in the spread.", "200 °C": {"log10_of_the_rate_per_s": {"ωB97M-V": -13.3, "PBE0-D3(BJ)": -11.8, "r²SCAN-D4": -10.7, "ωB97M(2)": -13.4, "CCSD(T)": -13.2}, "spread_across_methods_in_powers_of_ten": 2.7, "in_ωB97M-V": {"set_by": "the saddle", "ΔH_kJ_per_mol": 245, "log10_of_the_prefactor_of_exp(−ΔH/RT)_per_s": 13.7}}, "300 °C": {"log10_of_the_rate_per_s": {"ωB97M-V": -8.5, "PBE0-D3(BJ)": -7.3, "r²SCAN-D4": -6.4, "ωB97M(2)": -8.6, "CCSD(T)": -8.4}, "spread_across_methods_in_powers_of_ten": 2.2, "in_ωB97M-V": {"set_by": "the saddle", "ΔH_kJ_per_mol": 245, "log10_of_the_prefactor_of_exp(−ΔH/RT)_per_s": 13.8}}, "400 °C": {"log10_of_the_rate_per_s": {"ωB97M-V": -5.2, "PBE0-D3(BJ)": -4.1, "r²SCAN-D4": -3.3, "ωB97M(2)": -5.2, "CCSD(T)": -5.1}, "spread_across_methods_in_powers_of_ten": 1.9, "in_ωB97M-V": {"set_by": "the saddle", "ΔH_kJ_per_mol": 245, "log10_of_the_prefactor_of_exp(−ΔH/RT)_per_s": 13.9}}}, "species": [{"species": "Cd(OEt)2", "name": "diethoxocadmium", "formula": "C4H10CdO2", "spin": "singlet", "starts_relaxed": {"by the learned potential": 36, "by DFT, until clearly higher": 3}, "in_PBE0-D3(BJ)": {"bonds_to_the_centre": [{"ligand": "OEt", "count": 2, "distances_Å": {"Cd–O": 1.965}, "bond_order": 0.48, "relaxed_force_constant_N_per_m": 280, "ligand's_intrinsic_charge_e": -0.68}], "angles_degrees": {"O–Cd–O": [173]}, "centre's_charge_e": {"intrinsic": 1.36, "Bader": 1.17}, "dipole_moment_D": 1.76, "highest_filled_level_eV": -7.12, "orbital_gap_eV": 5.97, "zero_point_energy_kJ_per_mol": 364.2, "entropy_at_298_K_J_per_mol_K": 425, "strongest_harmonic_infrared_bands_[cm⁻¹,km/mol]": [[586, 74], [1150, 315], [2970, 215], [3019, 105], [3087, 101]], "atoms_Å": "Cd 0.000 0.000 0.000; C 2.134 -1.772 -1.649; C 2.599 -1.349 -0.270; O 1.558 -1.031 0.609; H 1.445 -2.617 -1.580; H 1.619 -0.947 -2.158; H 2.975 -2.065 -2.282; H 3.302 -0.508 -0.369; H 3.163 -2.175 0.184; C -2.288 -0.260 -2.261; C -2.653 0.639 -1.096; O -1.549 1.141 -0.398; H -1.778 -1.166 -1.910; H -3.176 -0.584 -2.810; H -1.625 0.260 -2.955; H -3.333 0.096 -0.422; H -3.214 1.502 -1.477"}}, {"species": "Cd(OH)(OEt)", "name": "ethoxo(hydroxo)cadmium", "formula": "C2H6CdO2", "spin": "singlet", "starts_relaxed": {"by the learned potential": 40, "by DFT, until clearly higher": 2}, "in_PBE0-D3(BJ)": {"bonds_to_the_centre": [{"ligand": "OH", "count": 1, "distances_Å": {"Cd–O": 1.961}, "bond_order": 0.52, "relaxed_force_constant_N_per_m": 297, "ligand's_intrinsic_charge_e": -0.69}, {"ligand": "OEt", "count": 1, "distances_Å": {"Cd–O": 1.962}, "bond_order": 0.48, "relaxed_force_constant_N_per_m": 283, "ligand's_intrinsic_charge_e": -0.68}], "angles_degrees": {"O–Cd–O": [174]}, "centre's_charge_e": {"intrinsic": 1.37, "Bader": 1.17}, "dipole_moment_D": 1.56, "highest_filled_level_eV": -7.24, "orbital_gap_eV": 5.86, "zero_point_energy_kJ_per_mol": 215.3, "entropy_at_298_K_J_per_mol_K": 374, "strongest_harmonic_infrared_bands_[cm⁻¹,km/mol]": [[623, 101], [813, 50], [1151, 149], [2972, 100], [3908, 53]], "atoms_Å": "Cd 0.000 0.000 0.000; O -1.583 1.139 -0.202; H -1.361 2.035 -0.457; C 1.132 -1.797 2.423; C 2.106 -1.606 1.279; O 1.499 -1.265 0.066; H 1.642 -2.118 3.335; H 0.615 -0.858 2.658; H 0.382 -2.549 2.168; H 2.649 -2.546 1.114; H 2.859 -0.856 1.567"}}, {"species": "C2H4", "name": "ethylene", "formula": "C2H4", "smiles": "C=C", "spin": "singlet"}], "run_times": ["search over shapes, conformers and spins, with the learned potential OrbMol-v2, 3 runs (6 to 17 atoms): 14 to 93 s each on 4 vCPUs (AMD EPYC).", "PBE0-D3(BJ) relaxations and vibrations, in the DFT code (17 atoms): 319 s on 8 vCPUs (AMD EPYC).", "single points in four functionals, with PBE0's charges and bond orders, in the DFT code, 2 runs (17 atoms): 94 to 121 s each on 8 vCPUs (AMD EPYC, Intel Xeon).", "PBE0-D3(BJ) relaxations and vibrations, in the DFT code, 2 runs (6 to 11 atoms): 10 to 187 s each on 4 vCPUs (AMD EPYC).", "single points in four functionals, with PBE0's charges and bond orders, in the DFT code, 2 runs (6 to 11 atoms): 17 to 109 s each on 4 vCPUs (AMD EPYC).", "PBE0 single points without and with spin–orbit coupling, in the DFT code, 4 runs (6 to 17 atoms): 3 to 18 s each on 4 vCPUs (AMD EPYC).", "CCSD(T) in a triple-zeta basis, and MP2 in a quadruple-zeta one, in the DFT code, 3 runs (11 to 17 atoms): 59 to 445 s each on 16 vCPUs (AMD EPYC).", "CCSD(T) in a triple-zeta basis, and MP2 in a quadruple-zeta one, in the DFT code (6 atoms): 5 s on 4 vCPUs (AMD EPYC).", "search for the saddle point, with the learned potential OrbMol-v2 (17 atoms): 269 s on 4 vCPUs (AMD EPYC).", "PBE0-D3(BJ) saddle search and vibrations, in the DFT code (17 atoms): 464 s on 8 vCPUs (AMD EPYC)."]}